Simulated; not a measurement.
{"formula": "LaTe2", "space_group": "Pma2", "property": "phonon-limited electrical resistivity", "method": {"name": "An attempt at harmonic phonons and their coupling to the electrons by linear response in r²SCAN, without spin–orbit coupling", "program": "dft", "known_error": "In our tests it gave 0.35 to 1.6 times the measured resistivities of 37 compounds, and typically 0.85 times."}, "notes": ["The run wasn't on the structure given, but on the one to which it relaxes again in r²SCAN without dispersion forces.", "The remaining notes are on the crystal's structure and ground state.", "A measured crystal that otherwise matches it is reported with a distortion to a lower symmetry, which the calculated one lacks."], "caution": "The crystal's structure or ground state is in some doubt; see the notes after the results.", "values": {"resistivity_300K_microohm_cm": null}, "structure": {"cell": {"a": 9.173, "b": 4.559, "c": 9.192}, "sites": [["La", "2a", 0, 0, 0], ["La", "2c", 0.25, 0.4763, 0.4528], ["Te", "2a", 0, 0, 0.36], ["Te", "2b", 0, 0.5, 0.7276], ["Te", "2c", 0.25, 0.494, 0.093], ["Te", "2c", 0.25, 0.9426, 0.7262]], "relaxed_in": "r²SCAN+rVV10", "starting_structure": "a calculated one from the Materials Project"}, "ground_state": {"method": "r²SCAN+rVV10", "program": "dft", "energy_above_hull_meV_per_atom": 0, "magnetic_order": "none"}, "notes_on_the_results": {"notes": ["No value is given. On its mesh of k-points, and without spin–orbit coupling, r²SCAN gives it a gap of about 0.2 eV, so the linear response wasn't started. The crystal may be a semiconductor, or a semimetal whose small pockets that mesh misses.", "The remaining notes are on the crystal's structure and ground state.", "The ground state's bands, in r²SCAN+rVV10, touch or overlap only slightly, and that functional can close a real gap."]}, "run_times": {"this_property": ["r²SCAN single point, 2 runs (12 atoms): 14 s (24 k-points) and 30 s (96 k-points) on 4 vCPUs (AMD EPYC).", "r²SCAN single point (12 atoms, 224 k-points): 21 s on 16 vCPUs (AMD EPYC).", "r²SCAN relaxation, 2 runs (12 atoms): 17 s (60 k-points, 6 steps) and 22 s (108 k-points, 5 steps) on 16 vCPUs.", "Together these used 19 vCPU-minutes."]}}